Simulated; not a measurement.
{"formula": "La4AlSi3", "space_group": "Pmm2", "property": "relaxed structure and formation energy", "method": {"name": "r²SCAN", "program": "dft", "known_error": "On alloys and other crystals with few anions or none in our tests, it missed measured formation enthalpies by 0.05 eV per atom and volumes by 1.5% on average. Its competing phases and elements may have used any of our builds. Put on one zero, their energies agreed within 0.13 meV per atom in nine of ten, but about one magnetic run in fifty ended in another state."}, "notes": ["A learned potential took the relaxation's first steps, and DFT finished it. No distortion of lower symmetry was looked for, except any that an order of spins or orbitals brings, so the crystal may be unstable against one.", "The hull is built from a list of measured and predicted phases of these elements, in the same method. Most of those were relaxed by a learned potential and then loosely by DFT, which in a few left the potential's cell as it was.", "The states at the Fermi level are averaged over about 0.1 eV.", "A label such as La1 counts that element's sites, in the structure's order.", "The formation energy is relative to double hcp La, fcc Al and diamond Si.", "Our list of phases has no other structure of this formula, so none was compared.", "r²SCAN can give a metal moments that are too large, or that the real one lacks, and can choose the wrong order."], "caution": "Some of these results are doubtful; see the notes after them.", "structure": {"cell": {"a": 4.084, "b": 4.577, "c": 11.503}, "sites": [["La", "1a", 0, 0, 0], ["La", "1b", 0, 0.5, 0.4922], ["La", "1c", 0.5, 0, 0.2798], ["La", "1d", 0.5, 0.5, 0.784], ["Al", "1a", 0, 0, 0.701], ["Si", "1b", 0, 0.5, 0.2043], ["Si", "1c", 0.5, 0, 0.5684], ["Si", "1d", 0.5, 0.5, 0.0756]], "relaxed_in": "r²SCAN", "before_relaxation": {"source": "a calculated one from the Alexandria database", "space_group": "Pmm2", "cell": {"a": 4.059, "b": 4.566, "c": 11.441}, "sites": [["La", "1a", 0, 0, 0], ["La", "1b", 0, 0.5, 0.491], ["La", "1c", 0.5, 0, 0.2766], ["La", "1d", 0.5, 0.5, 0.7817], ["Al", "1a", 0, 0, 0.7005], ["Si", "1b", 0, 0.5, 0.2046], ["Si", "1c", 0.5, 0, 0.5651], ["Si", "1d", 0.5, 0.5, 0.0726]]}}, "values": {"formation_energy_eV_per_atom": -0.732, "energy_above_hull_meV_per_atom": 17, "cohesive_energy_eV_per_atom": 4.9, "band_gap_eV": 0.0, "states_at_fermi_level_per_eV_per_atom": 0.55, "unenhanced_sommerfeld_coefficient_mJ_per_K2_per_mol_of_atoms": 1.3, "density_g_per_cm3": 5.15, "volume_Å3_per_atom": 26.88, "magnetic_order": "ferrimagnetic", "kind_of_order_is_decided_in_this_method": false, "net_moment_μB_per_formula_unit": 0.12, "dimensions_of_bonding": 3, "is_polar": true, "nearest_neighbours_Å": {"Si–Si": 2.52, "Al–Si": 2.55, "La–Si": 3.19, "La–Al": 3.21}, "neighbours": {"La1": "6 Si (4 at 3.19 and 2 at 3.28 Å), 1 Al at 3.44 Å and 6 La (2 at 3.81 and 4 at 3.95 Å)", "La2": "5 Si (4 at 3.19 and 1 at 3.31 Å), 2 Al at 3.32 Å and 6 La (4 at 3.92 and 2 at 3.93 Å)", "La3": "7 Si (4 at 3.19, 2 at 3.28 and 1 at 3.32 Å) and 6 La (2 at 3.81 and 4 at 3.92 Å)", "La4": "4 Al at 3.21 Å, 3 Si (1 at 3.35 and 2 at 3.37 Å) and 6 La (2 at 3.93 and 4 at 3.95 Å)", "Al": "2 Si at 2.55 Å (106° apart) and 7 La (4 at 3.21, 2 at 3.32 and 1 at 3.44 Å)", "Si1 and Si3": "2 Si at 2.52 Å (108° apart) and 7 La at 3.19 to 3.35 Å", "Si2": "2 Al at 2.55 Å (106° apart) and 7 La (4 at 3.19, 1 at 3.32 and 2 at 3.37 Å)"}, "lowest_mixture_of_other_formulas": [{"formula": "La4Si3", "space_group": "I-43d", "share_of_atoms": 0.438, "formation_energy_eV_per_atom": -0.762, "structure_is_by_analogy": true}, {"formula": "La3Al2Si2", "space_group": "Immm", "share_of_atoms": 0.438, "formation_energy_eV_per_atom": -0.718, "structure_is_by_analogy": true}, {"formula": "LaSi", "space_group": "Cmcm", "share_of_atoms": 0.125, "formation_energy_eV_per_atom": -0.809, "structure_is_from": "the Materials Project"}], "energy_above_that_mixture_meV_per_atom": 17}, "notes_on_the_results": {"notes": ["Another order lies about as low in the rougher runs, and the net moment is small, so the kind of order isn't decided.", "The relaxed crystal is itself among the listed phases, one built by analogy with a form of La₄GaSi₃."]}, "run_times": {"relaxation_and_ground_state": ["The learned potential PET-MAD, first guess at the structure, which DFT may not use (8 atoms): 12 s on 4 vCPUs (AMD EPYC).", "r²SCAN single point, 9 runs (8 atoms): from 19 s (50 k-points, spin-polarised) to 62 s (200 k-points, spin-polarised, light settings) on 4 vCPUs (AMD EPYC), summing to 5.4 min.", "r²SCAN single point, 14 runs (spin-polarised): from 16 s (16 atoms, 100 k-points, light settings) to 42 s (16 atoms, 112 k-points, light settings) on 16 vCPUs (AMD EPYC), summing to 6.3 min.", "r²SCAN relaxation (8 atoms, 192 k-points, spin-polarised, 5 steps): 28 s on 16 vCPUs (AMD EPYC).", "r²SCAN single point with band energies (8 atoms, 504 k-points, bands at 186 k-points, spin-polarised): 35 s on 16 vCPUs (AMD EPYC).", "Together these used 2.3 vCPU-hours."]}}